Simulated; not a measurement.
{"formula": "BaTa2O3(PO4)2", "space_group": "R-3m", "property": "elastic stiffness", "method": {"name": "r²SCAN, from the stresses under strains of about 1% with the atoms relaxed, at 0 K", "program": "dft", "known_error": "In our tests of r²SCAN on semiconductors and insulators without moments, the bulk modulus was typically 6% from the measured one (167 crystals), and the shear modulus 4%, mostly too high (57)."}, "notes": ["The constants are the independent ones, in Voigt's notation, with x along a and y in the plane of a and b.", "The first three moduli are a polycrystal's, as Hill's means of Reuss's and Voigt's bounds, and they give the sound speeds and the Debye temperature. The hydrostatic bulk modulus is a single crystal's, in the limit of zero pressure. The minimum conductivity is Cahill's estimate of what vibrations alone would carry in the same solid fully disordered, at high temperature, and isn't the crystal's.", "An elastically stable crystal can still have unstable vibrations.", "The values leave out spin–orbit coupling.", "The remaining notes are on the crystal's structure and ground state.", "In a wide-gap oxide of Ti, V, Nb, Ta, Mo or W, the gap in r²SCAN is typically 0 to 15% below the measured edge of absorption, by our tests."], "structure": {"cell": {"a": 5.29, "c": 29.153}, "sites": [["Ba", "3a", 0, 0, 0], ["Ta", "6c", 0, 0, 0.1292], ["P", "6c", 0, 0, 0.3997], ["O", "6c", 0, 0, 0.3481], ["O", "9d", 0.5, 0, 0.5], ["O", "18h", 0.1588, 0.8412, 0.5819]], "relaxed_in": "r²SCAN", "starting_structure": "a calculated one, made by putting other elements into a structure from the Materials Project or the Crystallography Open Database and relaxing it with the learned potential PET-OMat"}, "values": {"bulk_modulus_GPa": 87.9, "shear_modulus_GPa": 55.2, "young_modulus_GPa": 137, "poisson_ratio": 0.24, "elastically_stable": true, "elastic_constants_GPa": {"C11": 215, "C12": 77.1, "C13": 42.8, "C33": 102, "C44": 51.1, "C14": 18.3}, "density_g_per_cm3": 5.2, "hydrostatic_bulk_modulus_GPa": 80.4, "bulk_modulus_bounds_GPa": [80.4, 95.3], "shear_modulus_bounds_GPa": [51.5, 58.9], "universal_anisotropy_index": 0.9, "bulk_over_shear_modulus": 1.59, "young_moduli_along_x_y_z_GPa": [168, 168, 89.5], "linear_compressibilities_along_x_y_z_per_TPa": [2.27, 2.27, 7.9], "longitudinal_sound_speed_km_per_s": 5.57, "transverse_sound_speed_km_per_s": 3.26, "mean_sound_speed_km_per_s": 3.61, "debye_temperature_K": 439, "minimum_lattice_thermal_conductivity_W_per_m_K": 1.1}, "ground_state": {"method": "r²SCAN", "program": "dft", "energy_above_hull_meV_per_atom": 0, "magnetic_order": "none"}, "run_times": {"this_property": ["r²SCAN relaxation in a fixed cell for the elastic constants, 5 runs (16 atoms, 100 k-points): from 12 s (3 steps) to 22 s (6 steps) on 16 vCPUs (AMD EPYC), summing to 86 s."]}}